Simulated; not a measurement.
{"formula": "SrMgAu2In", "space_group": "I-4m2", "property": "orbital make-up of the electronic states", "method": {"name": "r²SCAN, with Löwdin's projections of the states", "program": "our DFT code", "known_error": "In our tests on 61 crystals, our DFT code and VASP agreed within 0.05 eV on a centre and 1 point on a share nine times in ten, but another choice of orbitals often changes a share by 10 to 60% of itself, and typically moves a centre by 0.1 eV, or by 0.3 for an early metal's d and 0.7 for a metal's p."}, "notes": ["Our DFT code projects the states on free atoms' orbitals, made orthogonal by Löwdin's method, and our own script averages over energy, so counts and shares are approximate.", "A shell's centre is the mean energy of the middle 80% of its filled states, over all its element's atoms, and its marks are the means around their 10% and 90% points. Its count includes its share of the bonds, so a formally empty shell has one too.", "Energies are from the Fermi level, and states are counted down to −12 eV, or −17 for In 5s and In 5p. A shell may have gaps between its marks, so its centre is a mean and needn't be a level. Weight in a distant band can pull a mark far out, and the centre too.", "Densities of states are of both spins, and are converged to about 5%, except beside narrow peaks and in dips. Those at the Fermi level are averaged over about 0.1 eV, so beside a steep edge they take in its tail.", "The rest of the states lies in shells that aren't named, such as most elements' outer s, or in no orbital, as between the atoms. Most metals' empty p shells aren't projected on, so their neighbours' counts and shares take in part of that weight.", "The empty d shell of Sr is projected on for the shares, and not for the counts.", "The d shell of Sr is wide enough to take in part of the neighbours' states, so its weight at the Fermi level can be too high.", "These states are calculated without spin–orbit coupling, which would split Au 5d and In 5p."], "values": {"filled_shells": {"Au 5d": {"electrons_per_atom": 9.7, "centre_eV": -4.88, "lower_mark_eV": -5.7, "upper_mark_eV": -4.0}, "In 5s": {"electrons_per_atom": 1.6, "centre_eV": -5.61, "lower_mark_eV": -8.1, "upper_mark_eV": -1.5}, "In 5p": {"electrons_per_atom": 2.8, "centre_eV": -2.87, "lower_mark_eV": -6.0, "upper_mark_eV": -0.3}}, "states_at_the_fermi_level_per_eV_per_atom": 0.52, "mean_states_per_eV_per_atom_in_ranges_from_the_fermi_level": {"−1.5 to 0 eV": 0.4, "−0.3 to 0 eV": 0.46, "0 to 0.3 eV": 0.53, "0 to 1.5 eV": 0.45}, "shares_at_the_fermi_level_percent": {"In 5p": 29, "Sr 4d": 29, "Au 5d": 6, "In 5s": 3, "the rest": 33}, "states_at_the_fermi_level_per_eV_per_atom_of_its_element": {"Sr 4d": 0.73, "Au 5d": 0.08, "In 5s": 0.078, "In 5p": 0.74}}, "structure": {"cell": {"a": 4.411, "c": 12.412}, "sites": [["Sr", "2a", 0, 0, 0], ["Mg", "2c", 0, 0.5, 0.25], ["Au", "4e", 0, 0, 0.3884], ["In", "2d", 0, 0.5, 0.75]], "relaxed_in": "r²SCAN", "starting_structure": "a calculated one from the Alexandria database"}, "ground_state": {"method": "r²SCAN", "program": "our DFT code", "energy_above_hull_meV_per_atom": 25, "magnetic_order": "none"}, "notes_on_the_results": {"notes": ["Within 1.5 eV of the Fermi level the density of states, per eV and atom and averaged over about 0.1 eV, is highest (0.53) at +0.30 eV. It stays above half of that from −1.58 to +1.43 eV, which reaches beyond those 1.5 eV. Within 1.5 eV of the Fermi level it is lowest (0.24) at the upper end of that range."]}, "run_times": {"this_property": ["Our DFT code, r²SCAN single point with density of states, 2 runs (5 atoms, 9×9×9 k-mesh, 16×16×16 k-mesh for the density of states): 20 to 21 s each on 16 vCPUs (AMD EPYC).", "Of these, the runs added for the analysis of the shells (methods run: r²SCAN) used 5.6 vCPU-minutes.", "Of these, the runs added for the analysis of the Fermi level (methods run: r²SCAN) used 5.3 vCPU-minutes.", "A calculation may also rest on runs that weren't added for it."]}}